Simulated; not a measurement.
{"series": "On oxides, a metal atom takes 2 acnac", "what_changes": "the surface", "about": "These values are gathered from the members' own records, and the series may have further members that aren't given here. A pair of members is compared in the methods that have both. The methods disagree on it if two put it in opposite orders, each by more than any stated margin, and it's otherwise too close to tell if one is within that margin. Signs are counted likewise. A percentage is null where the mean size is within the margin. Agreement between methods doesn't show that they're right.", "quantities": [{"quantity": "the energy to take up the last ligand from its acid, in eV", "methods_and_checks": ["A model of a step in thermal atomic layer etching. Materials and reagents are varied systematically, so this pair needn't be a known or workable etch. Each value is the energy of its equation's right side less the left, so a large positive one is a very unfavourable step. What isn't in square brackets is a gas. Each gas is the one written molecule, though some would condense or form dimers, as those of Al and Ga do strongly. Plane-wave PAW DFT, with no zero-point terms. Learned potentials proposed the structures, r²SCAN+rVV10 converged them, and any other method is a single point on those. RPBE has no dispersion term, so can put a state that dispersion binds, as it does a large adsorbed molecule, far too high. This sort missed our check against whether acetylacetone etches oxide powders continuously, a little or not at all, which tests only an order. Over 9 cases, the energy of an atom's whole removal from one flat face in r²SCAN+rVV10 put 7 of 20 like pairs (35%) in the measured order, where the mark was 75% and chance gives 50%. So these energies alone don't tell which oxides an acid etches. No other acid was tested. Split afterwards, 4 of 6 pairs of one valence were right, but only 3 of the other 14. The likely reason is that these energies lack the entropy of the gas that is used up, and so favour a metal that takes more ligands. With two or more ligands on the atom, one search alone can miss a far lower form. "], "members": [{"member": "amorphous SiO₂ with 1.4 free OH per nm²", "note": "[Si with 1 acnac, 1 H] + Hacnac → [Si with 2 acnac, 2 H]. With 2 acnac, 1 of the surface's own O has changed site. That state's energy includes this, on which the methods can differ much. With 2 acnac, the Si atom has moved 2.9 Å from its site, and is already partly removed. acnac is 4-iminopent-2-en-2-olate. The reacting Si is in a strained three-membered ring, so it's probably more reactive than most of a silica surface. The whole face can rebuild to a lower form. Its own record lists a doubt.", "r²SCAN+rVV10": -0.74, "HSE06-D3(BJ)": -0.71, "rev-vdW-DF2": -0.67, "RPBE": -0.1, "ωB97M-V": -0.77}, {"member": "bare CoO(100)", "note": "[Co with 1 acnac, 1 H] + Hacnac → [Co with 2 acnac, 2 H]. In r²SCAN+rVV10 another spin of the surface lies within 0.3 eV, which the other methods didn't calculate and may prefer. With 2 acnac, the Co atom has moved 3.0 Å from its site, and is already partly removed. acnac is 4-iminopent-2-en-2-olate. HSE06-D3(BJ) and rev-vdW-DF2 are less sure here. Its own record lists a doubt.", "r²SCAN+rVV10": -1.88, "HSE06-D3(BJ)": -1.6, "rev-vdW-DF2": -1.88, "RPBE": -0.14}, {"member": "bare CuO(111)", "note": "[Cu with 1 acnac, 1 H] + Hacnac → [Cu with 2 acnac, 2 H]. In r²SCAN+rVV10 another spin of the surface lies within 0.3 eV, which the other methods didn't calculate and may prefer. With 2 acnac, the Cu atom has moved 3.7 Å from its site, and is already partly removed. acnac is 4-iminopent-2-en-2-olate. By a learned potential, the surface with 2 acnac on its Cu atom and 2 H on its O atoms is metastable by about 0.2 eV. HSE06-D3(BJ), RPBE and rev-vdW-DF2 are less sure here. Its own record lists a doubt.", "r²SCAN+rVV10": -1.27, "HSE06-D3(BJ)": -0.9, "rev-vdW-DF2": -1.1, "RPBE": 0.23}, {"member": "bare MgO(100)", "note": "[Mg with 1 acnac, 1 H] + Hacnac → [Mg with 2 acnac, 2 H]. With 2 acnac, the Mg atom has moved 3.0 Å from its site, and is already partly removed. acnac is 4-iminopent-2-en-2-olate.", "r²SCAN+rVV10": -1.33, "HSE06-D3(BJ)": -1.38, "rev-vdW-DF2": -1.05, "RPBE": 0.17, "ωB97M-V": -1.37}, {"member": "bare NiO(100)", "note": "[Ni with 1 acnac, 1 H] + Hacnac → [Ni with 2 acnac, 2 H]. With 2 acnac, the Ni atom has moved 2.9 Å from its site, and is already partly removed. acnac is 4-iminopent-2-en-2-olate. HSE06-D3(BJ) and rev-vdW-DF2 are less sure here.", "r²SCAN+rVV10": -1.88, "HSE06-D3(BJ)": -1.59, "rev-vdW-DF2": -1.69, "RPBE": 0.05, "ωB97M-V": -1.64}, {"member": "bare amorphous Al₂O₃", "note": "[Al with 1 acnac, 1 H] + Hacnac → [Al with 2 acnac, 2 H]. acnac is 4-iminopent-2-en-2-olate. By a learned potential, the surface with 2 acnac on its Al atom and 2 H on its O atoms is metastable by about 0.6 eV. Its own record lists a doubt.", "r²SCAN+rVV10": -1.7, "HSE06-D3(BJ)": -1.72, "rev-vdW-DF2": -1.27, "ωB97M-V": -1.72}, {"member": "bare amorphous HfO₂", "note": "[Hf with 1 acnac, 1 H] + Hacnac → [Hf with 2 acnac, 2 H]. acnac is 4-iminopent-2-en-2-olate. By a learned potential, the surface with 2 acnac on its Hf atom and 2 H on its O atoms is metastable by about 0.6 eV. Its own record lists a doubt.", "r²SCAN+rVV10": -1.46, "HSE06-D3(BJ)": -1.5, "rev-vdW-DF2": -1.05, "RPBE": 0.8, "ωB97M-V": -1.67}, {"member": "bare anatase TiO₂(101)", "note": "[Ti with 1 acnac, 1 H] + Hacnac → [Ti with 2 acnac, 2 H]. With 1 acnac, 1 of the surface's own O has changed site. That state's energy includes this, on which the methods can differ much. With 2 acnac, the Ti atom has moved 2.4 Å from its site, and is already partly removed. acnac is 4-iminopent-2-en-2-olate. By a learned potential, the surface with 2 acnac on its Ti atom and 2 H on its O atoms is metastable by about 0.5 eV. Its own record lists a doubt.", "r²SCAN+rVV10": -0.86, "HSE06-D3(BJ)": -0.81, "rev-vdW-DF2": -0.65, "ωB97M-V": -0.86}, {"member": "bare bixbyite Y₂O₃(111)", "note": "[Y with 1 acnac, 1 H] + Hacnac → [Y with 2 acnac, 2 H]. With 2 acnac, 1 of the surface's own O has changed site. That state's energy includes this, on which the methods can differ much. acnac is 4-iminopent-2-en-2-olate. By a learned potential, the surface with 1 acnac on its Y atom and 1 H on its O atoms is metastable by about 0.6 eV.", "r²SCAN+rVV10": -2.27, "HSE06-D3(BJ)": -2.29, "rev-vdW-DF2": -1.97, "RPBE": -0.76, "ωB97M-V": -2.42}, {"member": "bare hexagonal La₂O₃(0001)", "note": "[La with 1 acnac, 1 H] + Hacnac → [La with 2 acnac, 2 H]. acnac is 4-iminopent-2-en-2-olate. Its own record lists a doubt.", "r²SCAN+rVV10": -1.78, "HSE06-D3(BJ)": -1.98, "rev-vdW-DF2": -1.44, "RPBE": 0.1, "ωB97M-V": -1.9}, {"member": "bare monoclinic HfO₂(-111)", "note": "[Hf with 1 acnac, 1 H] + Hacnac → [Hf with 2 acnac, 2 H]. With 2 acnac, 1 of the surface's own O has changed site. That state's energy includes this, on which the methods can differ much. acnac is 4-iminopent-2-en-2-olate. Its own record lists a doubt.", "r²SCAN+rVV10": -1.92, "HSE06-D3(BJ)": -1.97, "rev-vdW-DF2": -1.56, "ωB97M-V": -2.08}, {"member": "bare monoclinic ZrO₂(-111)", "note": "[Zr with 1 acnac, 1 H] + Hacnac → [Zr with 2 acnac, 2 H]. With 2 acnac, 1 of the surface's own O has changed site. That state's energy includes this, on which the methods can differ much. acnac is 4-iminopent-2-en-2-olate. By a learned potential, the surface with 2 acnac on its Zr atom and 2 H on its O atoms is metastable by about 0.2 eV.", "r²SCAN+rVV10": -1.68, "HSE06-D3(BJ)": -1.8, "rev-vdW-DF2": -1.38, "ωB97M-V": -1.87}, {"member": "bare rutile SnO₂(110)", "note": "[Sn with 1 acnac, 1 H] + Hacnac → [Sn with 2 acnac, 2 H]. With 2 acnac, 1 proton lies under the surface, and no way there was calculated. So that state's energy isn't that of binding on top. acnac is 4-iminopent-2-en-2-olate. By a learned potential, the surface with 2 acnac on its Sn atom and 2 H on its O atoms is metastable by about 2.0 eV. Its own record lists a doubt.", "r²SCAN+rVV10": -0.2, "HSE06-D3(BJ)": 0.05, "rev-vdW-DF2": -0.2, "RPBE": 1.08}, {"member": "bare rutile TiO₂(110)", "note": "[Ti with 1 acnac, 1 H] + Hacnac → [Ti with 2 acnac, 2 H]. With 2 acnac, the Ti atom has moved 4.7 Å from its site, and is already partly removed. acnac is 4-iminopent-2-en-2-olate. By a learned potential, the surface with 2 acnac on its Ti atom and 2 H on its O atoms is metastable by about 1.4 eV. Its own record lists a doubt.", "r²SCAN+rVV10": -0.47, "HSE06-D3(BJ)": -0.47, "rev-vdW-DF2": -0.44, "RPBE": 0.47, "ωB97M-V": -0.5}, {"member": "bare wurtzite ZnO(10-10)", "note": "[Zn with 1 acnac, 1 H] + Hacnac → [Zn with 2 acnac, 2 H]. With 2 acnac, the Zn atom has moved 4.4 Å from its site, and is already partly removed. acnac is 4-iminopent-2-en-2-olate. By a learned potential, the surface with 2 acnac on its Zn atom and 2 H on its O atoms is metastable by about 0.4 eV. Its own record lists a doubt.", "r²SCAN+rVV10": -2.0, "HSE06-D3(BJ)": -1.95, "rev-vdW-DF2": -1.63, "RPBE": 0.06, "ωB97M-V": -2.17}, {"member": "bare α-Al₂O₃(0001)", "note": "[Al with 1 acnac, 1 H] + Hacnac → [Al with 2 acnac, 2 H]. With 2 acnac, the Al atom has moved 3.0 Å from its site. acnac is 4-iminopent-2-en-2-olate. By a learned potential, the surface with 2 acnac on its Al atom and 2 H on its O atoms is metastable by about 0.2 eV. Its own record lists a doubt.", "r²SCAN+rVV10": -2.57, "HSE06-D3(BJ)": -2.62, "rev-vdW-DF2": -2.36, "RPBE": -1.24, "ωB97M-V": -2.66}, {"member": "bare β-Ga₂O₃(010)", "note": "[Ga with 1 acnac, 1 H] + Hacnac → [Ga with 2 acnac, 2 H]. With 1 acnac, 1 of the surface's own O has changed site. That state's energy includes this, on which the methods can differ much. With 2 acnac, 1 of the surface's own O has changed site. That state's energy includes this, on which the methods can differ much. With 2 acnac, the Ga atom has moved 4.0 Å from its site, and is already partly removed. acnac is 4-iminopent-2-en-2-olate. The whole face can rebuild to a lower form. Its own record lists a doubt.", "r²SCAN+rVV10": -2.19, "HSE06-D3(BJ)": -2.07, "rev-vdW-DF2": -1.85, "RPBE": -1.03, "ωB97M-V": -2.08}]}, {"quantity": "the energy for the atom to leave with its ligands, in eV", "methods_and_checks": ["A model of a step in thermal atomic layer etching. Materials and reagents are varied systematically, so this pair needn't be a known or workable etch. Each value is the energy of its equation's right side less the left, so a large positive one is a very unfavourable step. What isn't in square brackets is a gas. Each gas is the one written molecule, though some would condense or form dimers, as those of Al and Ga do strongly. Plane-wave PAW DFT, with no zero-point terms. Learned potentials proposed the structures, r²SCAN+rVV10 converged them, and any other method is a single point on those. RPBE has no dispersion term, so can put a state that dispersion binds, as it does a large adsorbed molecule, far too high. This sort missed our check against whether acetylacetone etches oxide powders continuously, a little or not at all, which tests only an order. Over 9 cases, the energy of an atom's whole removal from one flat face in r²SCAN+rVV10 put 7 of 20 like pairs (35%) in the measured order, where the mark was 75% and chance gives 50%. So these energies alone don't tell which oxides an acid etches. No other acid was tested. Split afterwards, 4 of 6 pairs of one valence were right, but only 3 of the other 14. The likely reason is that these energies lack the entropy of the gas that is used up, and so favour a metal that takes more ligands. With two or more ligands on the atom, one search alone can miss a far lower form. "], "members": [{"member": "bare CoO(100)", "note": "[Co with 2 acnac, 2 H] → [vacancy, 2 H] + Co(acnac)₂. In r²SCAN+rVV10 another spin of the surface lies within 0.3 eV, which the other methods didn't calculate and may prefer. With 2 acnac, the Co atom has moved 3.0 Å from its site, and is already partly removed. In r²SCAN+rVV10 another spin of Co(acnac)₂ lies within 0.3 eV, which the other methods didn't calculate and may prefer. The Co ion's spin changes, on which methods differ much. HSE06-D3(BJ) and rev-vdW-DF2 are less sure here. Its own record lists a doubt.", "r²SCAN+rVV10": 2.5, "HSE06-D3(BJ)": 2.85, "rev-vdW-DF2": 1.39, "RPBE": -1.14}, {"member": "bare CuO(111)", "note": "[Cu with 2 acnac, 2 H] → [vacancy, 2 H] + Cu(acnac)₂. In r²SCAN+rVV10 another spin of the surface lies within 0.3 eV, which the other methods didn't calculate and may prefer. With 2 acnac, the Cu atom has moved 3.7 Å from its site, and is already partly removed. By a learned potential, the surface with 2 acnac on its Cu atom and 2 H on its O atoms is metastable by about 0.2 eV. HSE06-D3(BJ), RPBE and rev-vdW-DF2 are less sure here. Its own record lists a doubt.", "r²SCAN+rVV10": 2.46, "HSE06-D3(BJ)": 1.97, "rev-vdW-DF2": 2.05}, {"member": "bare MgO(100)", "note": "[Mg with 2 acnac, 2 H] → [vacancy, 2 H] + Mg(acnac)₂. With 2 acnac, the Mg atom has moved 3.0 Å from its site, and is already partly removed.", "r²SCAN+rVV10": 2.84, "HSE06-D3(BJ)": 3.33, "rev-vdW-DF2": 2.34, "RPBE": 0.23, "ωB97M-V": 2.91}, {"member": "bare NiO(100)", "note": "[Ni with 2 acnac, 2 H] → [vacancy, 2 H] + Ni(acnac)₂. With 2 acnac, the Ni atom has moved 2.9 Å from its site, and is already partly removed. The Ni ion's spin changes, on which methods differ much. HSE06-D3(BJ) and rev-vdW-DF2 are less sure here.", "r²SCAN+rVV10": 2.73, "HSE06-D3(BJ)": 2.8, "rev-vdW-DF2": 1.54, "RPBE": -1.09, "ωB97M-V": 2.83}, {"member": "bare wurtzite ZnO(10-10)", "note": "[Zn with 2 acnac, 2 H] → [vacancy, 2 H] + Zn(acnac)₂. With 2 acnac, the Zn atom has moved 4.4 Å from its site, and is already partly removed. By a learned potential, the surface with 2 acnac on its Zn atom and 2 H on its O atoms is metastable by about 0.4 eV. Its own record lists a doubt.", "r²SCAN+rVV10": 3.43, "HSE06-D3(BJ)": 3.39, "rev-vdW-DF2": 2.79, "RPBE": 0.09, "ωB97M-V": 3.57}]}, {"quantity": "the energy of the whole removal from this site, in eV", "methods_and_checks": ["A model of a step in thermal atomic layer etching. Materials and reagents are varied systematically, so this pair needn't be a known or workable etch. Each value is the energy of its equation's right side less the left, so a large positive one is a very unfavourable step. What isn't in square brackets is a gas. Each gas is the one written molecule, though some would condense or form dimers, as those of Al and Ga do strongly. Plane-wave PAW DFT, with no zero-point terms. Learned potentials proposed the structures, r²SCAN+rVV10 converged them, and any other method is a single point on those. RPBE has no dispersion term, so can put a state that dispersion binds, as it does a large adsorbed molecule, far too high. This sort missed our check against whether acetylacetone etches oxide powders continuously, a little or not at all, which tests only an order. Over 9 cases, the energy of an atom's whole removal from one flat face in r²SCAN+rVV10 put 7 of 20 like pairs (35%) in the measured order, where the mark was 75% and chance gives 50%. So these energies alone don't tell which oxides an acid etches. No other acid was tested. Split afterwards, 4 of 6 pairs of one valence were right, but only 3 of the other 14. The likely reason is that these energies lack the entropy of the gas that is used up, and so favour a metal that takes more ligands. With two or more ligands on the atom, one search alone can miss a far lower form. "], "members": [{"member": "bare CoO(100)", "note": "[surface] + 2 Hacnac → [vacancy, 2 H] + Co(acnac)₂. In r²SCAN+rVV10 another spin of Co(acnac)₂ lies within 0.3 eV, which the other methods didn't calculate and may prefer. The Co ion's spin changes, on which methods differ much. HSE06-D3(BJ) and rev-vdW-DF2 are less sure here. Its own record lists a doubt.", "r²SCAN+rVV10": -0.68, "HSE06-D3(BJ)": 0.09, "rev-vdW-DF2": -1.7, "RPBE": -1.11}, {"member": "bare CuO(111)", "note": "[surface] + 2 Hacnac → [vacancy, 2 H] + Cu(acnac)₂. RPBE and rev-vdW-DF2 are less sure here. Its own record lists a doubt.", "r²SCAN+rVV10": -0.9, "HSE06-D3(BJ)": -0.99}, {"member": "bare MgO(100)", "note": "[surface] + 2 Hacnac → [vacancy, 2 H] + Mg(acnac)₂.", "r²SCAN+rVV10": 0.52, "HSE06-D3(BJ)": 0.79, "rev-vdW-DF2": 0.57, "RPBE": 0.56}, {"member": "bare NiO(100)", "note": "[surface] + 2 Hacnac → [vacancy, 2 H] + Ni(acnac)₂. The Ni ion's spin changes, on which methods differ much. HSE06-D3(BJ) is less sure here.", "r²SCAN+rVV10": -0.36, "rev-vdW-DF2": -1.08, "ωB97M-V": 0.09}, {"member": "bare wurtzite ZnO(10-10)", "note": "[surface] + 2 Hacnac → [vacancy, 2 H] + Zn(acnac)₂. Its own record lists a doubt.", "r²SCAN+rVV10": -0.77, "HSE06-D3(BJ)": -0.68, "rev-vdW-DF2": -0.71, "RPBE": -0.76, "ωB97M-V": -0.84}]}, {"quantity": "the energy of the whole removal from the bulk crystal, in eV", "methods_and_checks": ["A model of a step in thermal atomic layer etching. Materials and reagents are varied systematically, so this pair needn't be a known or workable etch. Each value is the energy of its equation's right side less the left, so a large positive one is a very unfavourable step. What isn't in square brackets is a gas. Each gas is the one written molecule, though some would condense or form dimers, as those of Al and Ga do strongly. Plane-wave PAW DFT, with no zero-point terms. Learned potentials proposed the structures, r²SCAN+rVV10 converged them, and any other method is a single point on those. RPBE has no dispersion term, so can put a state that dispersion binds, as it does a large adsorbed molecule, far too high. This sort missed our check against whether acetylacetone etches oxide powders continuously, a little or not at all, which tests only an order. Over 9 cases, the energy of an atom's whole removal from one flat face in r²SCAN+rVV10 put 7 of 20 like pairs (35%) in the measured order, where the mark was 75% and chance gives 50%. So these energies alone don't tell which oxides an acid etches. No other acid was tested. Split afterwards, 4 of 6 pairs of one valence were right, but only 3 of the other 14. The likely reason is that these energies lack the entropy of the gas that is used up, and so favour a metal that takes more ligands. With two or more ligands on the atom, one search alone can miss a far lower form. "], "members": [{"member": "bare CoO(100)", "note": "[Co's share of the crystal] + 2 Hacnac → Co(acnac)₂ + H₂O. In r²SCAN+rVV10 another spin of Co(acnac)₂ lies within 0.3 eV, which the other methods didn't calculate and may prefer. The Co ion's spin changes, on which methods differ much. It doesn't depend on the face. Its own record lists a doubt.", "r²SCAN+rVV10": -0.02, "rev-vdW-DF2": -0.7, "RPBE": -0.91}, {"member": "bare CuO(111)", "note": "[Cu's share of the crystal] + 2 Hacnac → Cu(acnac)₂ + H₂O. It doesn't depend on the face. Its own record lists a doubt.", "r²SCAN+rVV10": 0.1, "HSE06-D3(BJ)": 0.09, "rev-vdW-DF2": 0.07, "RPBE": -0.33}, {"member": "bare MgO(100)", "note": "[Mg's share of the crystal] + 2 Hacnac → Mg(acnac)₂ + H₂O. It doesn't depend on the face.", "r²SCAN+rVV10": 0.97, "HSE06-D3(BJ)": 1.16, "rev-vdW-DF2": 0.83, "RPBE": 0.34, "ωB97M-V": 0.93}, {"member": "bare NiO(100)", "note": "[Ni's share of the crystal] + 2 Hacnac → Ni(acnac)₂ + H₂O. The Ni ion's spin changes, on which methods differ much. It doesn't depend on the face.", "r²SCAN+rVV10": 0.06, "HSE06-D3(BJ)": 0.31, "rev-vdW-DF2": -0.75, "RPBE": -0.96, "ωB97M-V": 0.34}, {"member": "bare wurtzite ZnO(10-10)", "note": "[Zn's share of the crystal] + 2 Hacnac → Zn(acnac)₂ + H₂O. It doesn't depend on the face. Its own record lists a doubt.", "r²SCAN+rVV10": 0.48, "HSE06-D3(BJ)": 0.48, "RPBE": 0.0, "ωB97M-V": 0.42}]}]}